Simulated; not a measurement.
{"formula": "NaLi2PS4", "space_group": "I-42m", "property": "Bader charges", "method": {"name": "r²SCAN, with Bader's analysis of the density", "program": "our DFT code", "known_error": "In our tests on over 100 crystals, our DFT code's and VASP's mean charges of an element differed by 0.01 e in the median, and by about 0.3 e at most, in perchlorates, where our DFT code's match a calculation with all the electrons."}, "notes": ["A Bader charge is not an oxidation state: in a salt it's usually smaller, and in an alloy it also counts how the atoms share the space.", "Our own script averages the atoms' charges, and gives any maximum of the density on a bond between two like atoms of a non-metal or metalloid to those atoms.", "The remaining notes are on the crystal's structure and ground state.", "The gap in r²SCAN is typically 20 to 30% too narrow, by our tests."], "structure": {"cell": {"a": 6.263, "c": 8.149}, "sites": [["Na", "2a", 0, 0, 0], ["Li", "4d", 0, 0.5, 0.25], ["P", "2b", 0, 0, 0.5], ["S", "8i", 0.1914, 0.1914, 0.3584]], "relaxed_in": "r²SCAN", "starting_structure": "a calculated one, made by putting other elements into a structure from the Materials Project or the Crystallography Open Database and relaxing it with the learned potential PET-OMat"}, "values": {"mean_charges_e": {"Na": 0.88, "Li": 0.89, "P": 1.59, "S": -1.06}, "mean_basin_volumes_Å3": {"Na": 10.3, "Li": 3.7, "P": 10.1, "S": 33.0}}, "ground_state": {"method": "r²SCAN", "program": "our DFT code", "energy_above_hull_meV_per_atom": 0, "magnetic_order": "none"}, "run_times": {"this_property": ["Our DFT code, r²SCAN single point with Bader charges (8 atoms, 6×6×6 k-mesh): 14 s on 4 vCPUs (Intel Xeon)."]}}